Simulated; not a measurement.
{"formula": "CuAg2Zn5", "space_group": "I4/mmm", "property": "Bader charges", "method": {"name": "r²SCAN, with Bader's analysis of the density", "program": "our DFT code", "known_error": "In our tests on over 100 crystals, our DFT code's and VASP's mean charges of an element differed by 0.01 e in the median, and by about 0.3 e at most, in perchlorates, where our DFT code's match a calculation with all the electrons."}, "notes": ["Sites are numbered by element in the order of the structure's list, and are given only where an element's atoms differ by 0.05 e or more.", "A Bader charge is not an oxidation state: in a salt it's usually smaller, and in an alloy it also counts how the atoms share the space.", "Our own script averages the atoms' charges, and gives any maximum of the density on a bond between two like atoms of a non-metal or metalloid to those atoms.", "Electrons between the atoms, as in an electride, count as an atom's unless the density has a maximum there."], "values": {"mean_charges_e": {"Cu": -0.23, "Ag": -0.23, "Zn": 0.14}, "charges_of_unlike_sites_e": {"Zn1": -0.02, "Zn2": 0.18}, "mean_basin_volumes_Å3": {"Cu": 13.6, "Ag": 17.3, "Zn": 13.3}}, "structure": {"cell": {"a": 4.064, "c": 13.908}, "sites": [["Cu", "2a", 0, 0, 0], ["Ag", "4e", 0, 0, 0.2478], ["Zn", "2b", 0, 0, 0.5], ["Zn", "8g", 0, 0.5, 0.1151]], "relaxed_in": "r²SCAN", "starting_structure": "a calculated one from the Alexandria database"}, "ground_state": {"method": "r²SCAN", "program": "our DFT code", "energy_above_hull_meV_per_atom": 34, "magnetic_order": "none"}, "run_times": {"this_property": ["Our DFT code, r²SCAN single point with Bader charges (8 atoms, 800 k-points): 24 s on 4 vCPUs (AMD EPYC)."]}}